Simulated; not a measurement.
{"formula": "CsCu2I3", "space_group": "Cmcm", "property": "a calculation that gave no result", "of": "the paramagnet's gap, local moments and mass enhancement, from its d electrons' repulsion", "method": {"name": "DFT+DMFT, starting from the crystal as relaxed in r²SCAN+rVV10", "program": "Quantum ESPRESSO 7.5", "settings": {"double_counting": "following", "kelvin": 600, "anion_u": true}, "in_general": "Dynamical mean-field theory solves open d shells' density–density repulsion by quantum Monte Carlo, without magnetic order, spin–orbit coupling or correlations between atoms. It starts from DFT, with a fixed U lowering anions' p levels. U is from linear response (±0.5 eV), and J 70% of the atom's. Gaps are mostly within 1 eV of measurement (Fe₂O₃'s is nearly doubled), γ within about threefold. Some Mott insulators stay metallic. Its bands are r²SCAN's, or PBEsol's if that loop fails, lets a d count run away or loses a high spin. In our tests its gaps on r²SCAN's and PBEsol's bands differed by up to about 0.8 eV, either way. On r²SCAN's its γ was lower in 9 of 10 metals, typically by 15%, and so further below measurement in 8. On r²SCAN's bands over a third of the high-spin oxides of Mn, Fe and Co didn't settle, and so got no values. On PBEsol's, the fluoride MnF₂'s gap is 2 to 4 eV too narrow. Quantum ESPRESSO gives the bands and U. TRIQS gives the orbitals and lattice sums, and w2dynamics the Monte Carlo, which TRIQS repeats. Our own scripts run the loop, fit the self-energy, and derive gaps, masses and γ."}, "notes": ["Its times may leave out other runs that it had begun."], "structure": {"cell": {"a": 10.077, "b": 13.066, "c": 6.178}, "sites": [["Cs", "4c", 0, 0.1625, 0.25], ["Cu", "8e", 0.3709, 0, 0], ["I", "4c", 0, 0.63, 0.25], ["I", "8g", 0.2219, 0.8846, 0.25]], "relaxed_in": "r²SCAN+rVV10", "starting_structure": "a measured one from the Crystallography Open Database"}, "notes_on_the_results": {"notes": ["In PBEsol without spin, the d shell of Cu has under 0.25 states in the nearest 1.5 eV of the filled bands or of the empty ones. That is this method's cut-off, so it finds no open shell to correlate."]}, "run_times": {"this_calculation": ["Quantum ESPRESSO, PBEsol ground state with its orbital projections (12 atoms): 36 s on 16 vCPUs (Intel Xeon)."]}}